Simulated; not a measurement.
{"formula": "HgC10N2H8Br2", "space_group": "Cmmm", "property": "refractive index and optical absorption", "method": {"name": "r²SCAN+rVV10 by independent particles, moved to HSE06's gap, without excitons, local fields, phonons or spin–orbit coupling", "program": "dft", "known_error": "In our tests on 54 crystals with direct gaps over 1.2 eV, it missed the refractive index measured below the gap by 3% on average, while Abbe numbers were about a quarter too high, and absorption near the edge was often only half the measured."}, "notes": ["Local fields would lower the index and the absorption most for light polarised perpendicular to its layers. In our tests on four layered semiconductors, that index less the one within the layers was 0.2 to 0.6 too high, so a large birefringence may be half the real one, and a small one many times too small or of the wrong sign. If p, d or f levels of Hg form a band edge, spin–orbit coupling mixes them, which can brighten a weak or forbidden transition, though not one that parity forbids, and can shrink the spread between polarisations.", "The onsets share the error of HSE06's gap. In our tests on 150 semiconductors to which it gave 1 to 4 eV, HSE06 missed the measured gap by 0.3 eV on average, and was up to about 1 eV too narrow in ionic ones.", "Coordinates of k are in the reciprocal axes of the conventional cell.", "The remaining notes are on the crystal's structure and ground state.", "The gap in r²SCAN+rVV10 is typically 20 to 30% too narrow, by our tests."], "caution": "Some of these results are doubtful; see the notes after them.", "values": {"refractive_index_at_long_wavelengths": 1.92, "electronic_permittivity": 3.69, "refractive_index_at_589_nm": 2.0, "refractive_index_at_589_nm_by_polarisation": {"along a": 2.13, "along b": 2.09, "along c": 1.75}, "birefringence_at_long_wavelengths": 0.332, "birefringence_at_589_nm": 0.383, "abbe_number": 15, "onset_of_direct_absorption_at_1_per_μm_eV": 3.07, "onset_above_band_gap_eV": 0.46, "onset_of_direct_absorption_at_10_per_μm_eV": 4.39, "direct_absorption_at_589_nm_per_μm": 0, "efficiency_of_an_ideal_solar_cell_0.5_μm_thick_by_direct_absorption_percent": 2.9}, "structure": {"cell": {"a": 11.62, "b": 12.635, "c": 3.869}, "sites": [["N", "4g", 0.1966, 0, 0], ["H", "8p", 0.0846, 0.3289, 0], ["H", "8p", 0.203, 0.1625, 0], ["Hg", "2a", 0, 0, 0], ["C", "4g", 0.4364, 0, 0], ["C", "8p", 0.1263, 0.4055, 0], ["C", "8p", 0.2452, 0.4088, 0], ["Br", "4j", 0, 0.1703, 0.5]], "relaxed_in": "r²SCAN+rVV10", "starting_structure": "a measured one from the Crystallography Open Database"}, "ground_state": {"method": "r²SCAN+rVV10", "program": "dft", "energy_above_hull_meV_per_atom": 251, "magnetic_order": "none"}, "notes_on_the_results": {"notes": ["Every transition is moved up by 0.78 eV, which makes the least direct gap 3.02 eV, as in HSE06. The band gap in HSE06 is 2.61 eV, and without phonons nothing is absorbed between the two.", "The transition across r²SCAN+rVV10's least direct gap, at the zone-boundary point k = (0, 0, 0.5), is weak: its Kane energy 2|p|²/m is 0.15 eV, as a mean over polarisations (0.00 along a, 0.45 along b and 0.00 along c). The first transition at that point whose mean Kane energy is 1 eV or more lies 1.57 eV higher.", "Some polarisation reaches 1 per μm at 3.04 eV, and at 3.39 eV all of them do, a spread of 0.35 eV. By axis, it is first reached at 3.39 eV along a, 3.04 eV along b and 3.27 eV along c.", "Up to 10 eV, the mean ε₂, smoothed, has 7 peaks, of which the lowest in energy and the most prominent are 0.51 at 3.4 eV, 7.6 at 4.9 eV, 3.5 at 6.1 eV and 5.7 at 6.8 eV.", "Sunlight (AM1.5G) offers 4.9 mA/cm² above the band gap of 2.61 eV, of which a film 500 nm thick on a mirror, with no reflection at its front, absorbs 1.4 by direct transitions. With only the radiative loss of a perfect absorber with that gap, a film's efficiency would be 2.9%. With so indirect a gap a real film also absorbs with a phonon's help, as silicon does, and could be far more efficient.", "Spin–orbit coupling, which is left out, narrows the least direct gap by 0.06 eV, and may move the onsets by as much."]}, "run_times": {"this_property": ["HSE06 single point with band energies (23 atoms, 32 k-points, bands at 1 k-point): 24 s on 16 vCPUs (AMD EPYC).", "r²SCAN+rVV10 single point with independent-particle optics, 2 runs (23 atoms, 64 k-points): 22 s (1 k-point for the optics, 32 empty bands) and 2.1 min (64 empty bands) on 4 vCPUs (AMD EPYC).", "Together these used 16 vCPU-minutes."]}}